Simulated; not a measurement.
{"reaction": "Fe(CO)4(PEt3) → Fe(CO)4 + PEt3", "what": "Loss of PEt3 from tetracarbonyl(triethylphosphine)iron as a neutral molecule, in the gas", "ligands": {"CO": "carbonyl", "PEt3": "triethylphosphine"}, "about": "Each species is calculated as one uncharged molecule in vacuum, in its lowest form found, whatever its form in a real solid, liquid or vapour. Molecules are chosen to fill series, and some have never been made.", "series": ["Loss of L from Fe(CO)4L as a neutral molecule, in the gas"], "method": {"program": "The DFT code, in Gaussian basis sets, with all electrons and scalar relativity (X2C).", "structures": "Shapes, conformers and spins were searched with the learned potential OrbMol-v2. The lowest few of each spin were then relaxed in PBE0-D3(BJ), which also gave the harmonic vibrations. That used x2c-TZVPPall on C and H, and the energies' basis on other atoms.", "energies": "Single points on those structures, each with a search for lower electronic states, in x2c-TZVPPall (quadruple zeta from K on) with added diffuse functions, and with no counterpoise correction. Open shells are unrestricted, and so is a singlet where that lowers it. Each species has the spin that is lowest in ωB97M-V, which is the main method. ωB97M(2) is a double hybrid. Its second-order term can fail badly for a partly filled d shell, above all in the first row.", "CCSD(T)": "On restricted Hartree–Fock orbitals, in x2c-TZVPPall, plus MP2's change on going to x2c-QZVPPall with added diffuse functions. Hf to Hg instead have cc-pwCVTZ-PP and cc-pwCVQZ-PP, with core potentials. The valence is correlated, with any shells just under it, and the rest is frozen. It isn't extrapolated to a complete basis.", "thermal_terms": "An ideal gas at 1 bar, of rigid rotors with PBE0-D3(BJ)'s unscaled harmonic vibrations. The entropy of modes under about 100 cm⁻¹ is damped by Grimme's formula. Only one conformer counts, so entropies and free energies of floppy molecules are rough. All the methods share these terms, and the spin–orbit shift.", "charges_and_bond_orders": "Intrinsic charges and spin populations come from the DFT code's own form of intrinsic atomic orbitals, and bond orders are Wiberg–Mayer indices in similar orbitals.", "spin_orbit_coupling": "Only degenerate radicals' first-order lowering is counted, from their PBE0 orbitals, or for a free atom from the DFT code's built-in PBE atom."}, "check_against_measurements": "On 25 measured binding enthalpies of neutral ligands (mostly CO on transition metals, and amines and ethers on group 13), ωB97M-V is off by a mean of 13 kJ/mol (12%), and misses the marks that were set beforehand. Its changes between like molecules are 52% off, and 23 of the 27 clear ones have the right sign. The other methods' mean errors are PBE0-D3(BJ) 14% (a miss), r²SCAN-D4 17% (a miss), ωB97M(2) 27% (a miss), CCSD(T) 9.9% on 18. CCSD(T)'s leaves out 2 cases with a free Cu atom or opposed spins, withheld by a rule made after this check showed that such values can be far off.", "check_of_the_search": "Of 139 random reactions that were searched again, with 2.5 times the effort and other random starts, 0 of 263 species and 2 of 32 saddles came out over 4 kJ/mol lower. The largest fall in a barrier was 41 kJ/mol (13%). The reaction enthalpies moved by a mean of 0.1 kJ/mol (0.04%). That leaves out 1 whose repeat hadn't ended.", "doubts": ["Some of these results are doubtful; see the notes after them."], "products_less_reactants": {"enthalpy_at_298_K_kJ_per_mol": {"ωB97M-V": 194.8, "PBE0-D3(BJ)": 213.8, "r²SCAN-D4": 235.2, "ωB97M(2)": 336.1, "CCSD(T)": 253.7}, "agreement": "The 5 values agree on its sign. They span 141 kJ/mol, or 73% of ωB97M-V's.", "its_parts_kJ_per_mol": {"ωB97M-V electronic energy": 206.9, "spin–orbit shift": 0.0, "PBE0-D3(BJ) zero-point energy": -14.9, "heating to 298 K": 2.8}, "PBE0-D3(BJ)_entropy_at_298_K_J_per_mol_K": 226, "ωB97M-V_Gibbs_energy_at_1_bar_kJ_per_mol": {"298 K": 127, "500 K": 81, "700 K": 35}, "D3(BJ)_dispersion's_part_of_PBE0's_value_kJ_per_mol": 43.3}, "the_broken_bond_in_PBE0-D3(BJ)": {"ligand": "PEt3", "distances_Å": {"Fe–P": 2.224}, "bond_order": 0.49, "relaxed_force_constant_N_per_m": 175, "ligand's_intrinsic_charge_e": 0.4, "ligand's_Bader_charge_e": 0.36, "electronic_energy_to_part_the_unrelaxed_fragments_kJ_per_mol": 311, "their_relaxation_afterwards_kJ_per_mol": {"the rest": -80, "the ligand": -6}}, "ceilings_on_the_rate": {"method": "A rough ceiling, as no path was searched: the equilibrium constant, times the rate at which the two products would rejoin if every collision of hard spheres 5 Å across did so, and at most kT/h. A barrier to rejoining, a change of spin or the need to line up makes the real rate lower, perhaps by powers of ten. It's the forward rate alone, in the high-pressure limit, so a small molecule at a reactor's pressure can be far slower, and a surface far faster. The rates aren't checked against measurements, and an error of 10 kJ/mol changes one 8-fold at 300 °C. The methods share their entropies, whose error can be tenfold too, and isn't in the spread.", "200 °C": {"log10_of_the_rate_per_s": {"ωB97M-V": 0.1, "PBE0-D3(BJ)": -2.0, "r²SCAN-D4": -4.4, "ωB97M(2)": -15.5, "CCSD(T)": -6.4}, "spread_across_methods_in_powers_of_ten": 15.6, "in_ωB97M-V": {"set_by": "the products' parting", "ΔH_kJ_per_mol": 194, "log10_of_the_prefactor_of_exp(−ΔH/RT)_per_s": 21.5}}, "300 °C": {"log10_of_the_rate_per_s": {"ωB97M-V": 3.8, "PBE0-D3(BJ)": 2.1, "r²SCAN-D4": 0.1, "ωB97M(2)": -9.1, "CCSD(T)": -1.6}, "spread_across_methods_in_powers_of_ten": 12.9, "in_ωB97M-V": {"set_by": "the products' parting", "ΔH_kJ_per_mol": 193, "log10_of_the_prefactor_of_exp(−ΔH/RT)_per_s": 21.4}}, "400 °C": {"log10_of_the_rate_per_s": {"ωB97M-V": 6.4, "PBE0-D3(BJ)": 4.9, "r²SCAN-D4": 3.3, "ωB97M(2)": -4.6, "CCSD(T)": 1.8}, "spread_across_methods_in_powers_of_ten": 11.0, "in_ωB97M-V": {"set_by": "the products' parting", "ΔH_kJ_per_mol": 192, "log10_of_the_prefactor_of_exp(−ΔH/RT)_per_s": 21.3}}}, "species": [{"species": "Fe(CO)4(PEt3)", "name": "tetracarbonyl(triethylphosphine)iron", "formula": "C10H15FeO4P", "spin": "singlet", "spins_tried": ["singlet", "triplet"], "starts_relaxed": {"by the learned potential": 53, "by DFT, until clearly higher": 4}, "in_PBE0-D3(BJ)": {"bonds_to_the_centre": [{"ligand": "CO", "count": 4, "distances_Å": {"Fe–C": 1.764}, "bond_order": 0.82, "relaxed_force_constant_N_per_m": 322, "ligand's_intrinsic_charge_e": -0.24}, {"ligand": "PEt3", "count": 1, "distances_Å": {"Fe–P": 2.224}, "bond_order": 0.49, "relaxed_force_constant_N_per_m": 175, "ligand's_intrinsic_charge_e": 0.4}], "angles_degrees": {"C–Fe–C": [92, 120, 121], "C–Fe–P": [88, 89, 179]}, "centre's_charge_e": {"intrinsic": 0.44, "Bader": 0.61}, "dipole_moment_D": 5.48, "highest_filled_level_eV": -6.38, "orbital_gap_eV": 5.89, "zero_point_energy_kJ_per_mol": 622.4, "entropy_at_298_K_J_per_mol_K": 597, "strongest_harmonic_infrared_bands_[cm⁻¹,km/mol]": [[673, 355], [767, 135], [2043, 2416], [2083, 387], [2148, 582]], "atoms_Å": "Fe 0.000 0.000 0.000; C 0.967 1.186 0.879; O 1.592 1.964 1.444; C -0.799 0.466 -1.503; O -1.323 0.762 -2.479; C -0.286 -1.589 0.711; O -0.467 -2.618 1.185; C 1.413 -0.593 -0.879; O 2.323 -0.978 -1.449; C -0.775 0.279 3.688; C -1.997 0.107 2.801; P -1.791 0.734 1.095; C -1.897 2.546 1.328; C -1.727 3.357 0.055; C -3.406 0.338 0.332; C -3.595 -1.130 -0.011; H -0.493 1.327 3.795; H -0.973 -0.115 4.686; H 0.082 -0.255 3.278; H -2.868 0.615 3.225; H -2.255 -0.952 2.718; H -1.123 2.815 2.051; H -2.862 2.751 1.802; H -0.752 3.175 -0.397; H -1.805 4.424 0.272; H -2.488 3.115 -0.689; H -4.180 0.687 1.021; H -3.484 0.947 -0.572; H -2.839 -1.466 -0.721; H -3.528 -1.768 0.872; H -4.576 -1.290 -0.461"}}, {"species": "Fe(CO)4", "name": "tetracarbonyliron", "formula": "C4FeO4", "spin": "triplet", "⟨S²⟩_in_ωB97M-V": 2.028, "spins_tried": ["singlet", "triplet"], "electronic_energies_of_other_low_spins_over_this_one_kJ_per_mol": {"singlet": {"ωB97M-V": 43.4, "PBE0-D3(BJ)": 39.7, "r²SCAN-D4": 29.1, "ωB97M(2)": -34.8}}, "starts_relaxed": {"by the learned potential": 34, "by DFT, until clearly higher": 4}, "in_PBE0-D3(BJ)": {"bonds_to_the_centre": [{"ligand": "CO", "count": 2, "distances_Å": {"Fe–C": 1.818}, "bond_order": 0.77, "relaxed_force_constant_N_per_m": 229, "ligand's_intrinsic_charge_e": -0.17}, {"ligand": "CO", "count": 2, "distances_Å": {"Fe–C": 1.844}, "bond_order": 0.74, "relaxed_force_constant_N_per_m": 212, "ligand's_intrinsic_charge_e": -0.13}], "angles_degrees": {"C–Fe–C": [97, 99, 151]}, "centre's_charge_e": {"intrinsic": 0.59, "Bader": 0.76}, "centre's_intrinsic_spin_population": 1.63, "dipole_moment_D": 1.11, "highest_filled_level_eV": -6.86, "orbital_gap_eV": 3.75, "zero_point_energy_kJ_per_mol": 85.5, "entropy_at_298_K_J_per_mol_K": 413, "strongest_harmonic_infrared_bands_[cm⁻¹,km/mol]": [[439, 44], [526, 64], [559, 83], [2094, 1078], [2106, 2734]], "atoms_Å": "Fe 0.000 0.000 0.000; C 0.174 -1.719 -0.566; O 0.274 -2.796 -0.920; C -1.809 0.006 0.181; O -2.941 0.002 0.293; C 0.143 0.866 -1.621; O 0.186 1.359 -2.643; C 0.480 -0.215 1.768; O 0.734 -0.396 2.859"}}, {"species": "PEt3", "name": "triethylphosphine", "formula": "C6H15P", "smiles": "CCP(CC)CC", "spin": "singlet"}], "notes_on_the_results": {"doubts": ["ωB97M-V's reaction energy is 59 kJ/mol below CCSD(T)'s 266 (both electronic), so the main value is unsure.", "The reaction energy by ωB97M(2) lies 101 kJ/mol outside the range of ωB97M-V, PBE0-D3(BJ) and r²SCAN-D4. Either side may be wrong, as where one determinant describes a species badly.", "The methods disagree on the spin of Fe(CO)4: the singlet is lower in ωB97M(2). Every value is for the triplet.", "CCSD(T) is unsure for Fe(CO)4, whose T1 diagnostic is 0.046."]}, "run_times": ["search over shapes, conformers and spins, with the learned potential OrbMol-v2, 3 runs (9 to 31 atoms): 41 to 496 s each on 4 vCPUs (AMD EPYC, Intel Xeon).", "PBE0-D3(BJ) relaxations and vibrations, in the DFT code (31 atoms): 1,447 s on 16 vCPUs (AMD EPYC).", "single points in four functionals, with PBE0's charges and bond orders, in the DFT code (31 atoms): 376 s on 16 vCPUs (AMD EPYC).", "PBE0-D3(BJ) relaxations and vibrations, in the DFT code (9 atoms): 2,330 s on 4 vCPUs (AMD EPYC).", "single points in four functionals, with PBE0's charges and bond orders, in the DFT code, 2 runs (9 atoms): 338 to 347 s each on 4 vCPUs (AMD EPYC).", "PBE0-D3(BJ) relaxations and vibrations, in the DFT code (22 atoms): 71 s on 8 vCPUs (AMD EPYC).", "single points in four functionals, with PBE0's charges and bond orders, in the DFT code (22 atoms): 69 s on 8 vCPUs (AMD EPYC).", "CCSD(T) in a triple-zeta basis, and MP2 in a quadruple-zeta one, in the DFT code (31 atoms): 126 s on one H200.", "CCSD(T) in a triple-zeta basis, and MP2 in a quadruple-zeta one, in the DFT code, 2 runs (9 to 22 atoms): 247 to 1,869 s each on 16 vCPUs (AMD EPYC).", "PBE0-D3(BJ) single points of the two unrelaxed fragments, in the DFT code (9 atoms): 22 s on 8 vCPUs (AMD EPYC)."]}